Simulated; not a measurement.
{"title": "PH₂* → PH* + H*, at the two atoms of one dimer (Ge–PH₂ and Ge–H) on Ge(001)-2×1, strained by −1.5% in its plane", "sort": "decomposition of an adsorbed fragment", "process": "epitaxy on Ge from the vapour, or its doping, pretreatment or contamination", "equation": "PH₂* → PH* + H*", "surface": "Ge(001)-2×1, strained by −1.5% in its plane: rows of dimers, eight to a cell. It is clean but for the reacting site. The site is the two atoms of one dimer (Ge and Ge), of which the first bears PH₂ and the second H. In the equation, * marks a group on the surface.", "series": [{"series": "decomposition of an adsorbed fragment, as the strain changes (reaction: PH₂* → PH* + H*; crystal: Ge; face: (001)-2×1; cover of the other sites: none; other atom's group: H; at the two atoms of one dimer (Ge–PH₂ and Ge–H))", "what_changes": "the strain", "here": "strained by −1.5% in its plane"}, {"series": "decomposition of an adsorbed fragment, as the crystal changes (reaction: PH₂* → PH* + H*; face: (001)-2×1; cover of the other sites: none; site: the two atoms of one dimer; other atom's group: H; strain: strained by −1.5% in its plane)", "what_changes": "the crystal", "here": "Ge, at the two atoms of one dimer (Ge–PH₂ and Ge–H)"}, {"series": "decomposition of an adsorbed fragment, as the reaction changes (crystal: Ge; face: (001)-2×1; cover of the other sites: none; site: the two atoms of one dimer; other atom's group: H; strain: strained by −1.5% in its plane)", "what_changes": "the reaction", "here": "PH₂* → PH* + H*, at the two atoms of one dimer (Ge–PH₂ and Ge–H)"}], "method": {"slab": "The slab has 7 atomic layers, and was built, before its strain, at the bulk's r²SCAN+rVV10 lattice constants. Its lowest two layers are held, as is the underside's ending of H. The top's reconstruction and cover were chosen, and weren't tested against others. For this record DFT relaxed all but the 64 held atoms of the slab's 148 (Ge₁₁₂PH₃₅), in a periodic cell of 15.76 by 15.76 Å at 90° (2.48 nm²) that is 25 Å high.", "dft": "Plane-wave PAW DFT in our DFT code, with a cutoff of 510 eV (around which the plane waves fade out), the single k-point (0.25, 0.25), Gaussian smearing of 0.02 eV and a dipole correction. Structures were converged on r²SCAN+rVV10's own forces, to 0.03 eV/Å unless a doubt says otherwise, by our optimiser, in which a learned potential only chooses the next point. Each energy is then a single point with a search for lower electronic states, magnetic ones included. The values in HSE06-D3(BJ), rev-vdW-DF2 and RPBE are such single points on r²SCAN+rVV10's structures, and not those methods' own minima or saddles. RPBE has no dispersion term, so can put a state that dispersion binds, as it does a large adsorbed molecule, far too high.", "search": "Paths were searched with the potential PET-MAD (PET-MAD-S 1.6, learned from r²SCAN without spin), with D3(BJ) added. From 16 choices of reacting atoms it relaxed 107 poses with the bonds half made, tried to climb from 16 of them to saddles, and drove the bonds from 10 other starts, and found 5 paths, repeats included. The choices were of these sorts: the group's H moves to a surface Ge atom that is two bonds from its site, and its P atom bonds to a surface Ge atom that is bonded to its site; the group's H moves to a surface Ge atom that is two bonds from its site, and its P atom bonds to a surface Ge atom that is two bonds from its site; the group's H moves to a surface Ge atom that is two bonds from its site, and its P atom bonds to a surface Ge atom that is three or more bonds from its site; the group's H moves to a surface Ge atom that is three or more bonds from its site, and its P atom bonds to a surface Ge atom that is bonded to its site; the group's H moves to a surface Ge atom that is three or more bonds from its site, and its P atom bonds to a surface Ge atom that is two bonds from its site; the group's H moves to a surface Ge atom that is three or more bonds from its site, and its P atom bonds to a surface Ge atom that is three or more bonds from its site. 2 of the lowest paths were then tried in DFT. The record gives one that runs downhill from the gas if there is one, and otherwise the lowest, preferring those without side reactions. Each saddle has a negative curvature in DFT, and was followed down on both sides. A lower path, or another reaction altogether, may exist.", "zero_point_terms": "They are harmonic, from the vibrations of 12 atoms at and around the reacting bonds, with all the others held. Each is for r²SCAN+rVV10's own states, and needn't suit a method whose value is between others.", "warnings": "The optimiser's points go through the program's interface for dynamics, which can warn of a trajectory's energy whenever the search jumps to an unrelated structure. A real change of electronic state at a given structure shows against its single point, and is then listed as a doubt."}, "known_errors": ["This sort of step missed our check against measurements. Against a barrier that we estimated from the measured lifetime of SiH₃ on Si(001) and an assumed prefactor, with zero-point terms added and the lowest of our mechanisms, r²SCAN+rVV10 was 0.34 eV too low (36% of its size). On the same structures the error was 0.34 eV (37%) in HSE06-D3(BJ), 0.53 eV (56%) in rev-vdW-DF2, 0.40 eV (43%) in RPBE.", "In 94 random steps of this kind, a second search with two to four times the tries found a path more than 0.1 eV lower, or one with no barrier, in 6, where barriers averaged 1.0 eV. Six slower ones hadn't ended, and neither search can find a mechanism that wasn't among its routes.", "On our structures, mostly of non-metals, VASP's single points repeated 133 of r²SCAN+rVV10's barriers to 0.008 eV on average (1% of their mean size), and 159 reaction energies to 0.012 eV (1%). A finer k-mesh moved such values by under 0.01 eV on average (under 1%), and by 0.17 eV at most.", "Energies are electronic ones, extrapolated to no smearing, with no zero-point, thermal or entropy terms and no spin–orbit coupling. They hold for this slab and coverage, and the slab's size wasn't varied for this case."], "doubts": ["Some of these results are doubtful; see the notes after them."], "reacting_bonds": {"site_and_mechanism": "the group's H moves to a surface Ge atom that is two bonds from its site, and its P atom bonds to a surface Ge atom that is two bonds from its site", "bonds_to_form": ["H148–Ge7", "P146–Ge15"], "bonds_to_break": ["P146–H148"]}, "outcome": "One saddle was found on the path.", "values": [{"quantity": "barrier", "definition": "The energy of the saddle less that of the surface before the step. The path itself starts 0.12 eV above the latter, and no barrier between those two was calculated.", "eV": null}, {"quantity": "reverse barrier", "definition": "The energy of the saddle less that of the path's end.", "eV": null}, {"quantity": "reaction energy", "definition": "The energy of the path's end less that of the surface before the step. It's negative where the step releases energy. The product is the minimum in which this path ends, relaxed again from a start with unpaired spins, and may not be the lowest.", "eV": {"r²SCAN+rVV10": 0.41, "HSE06-D3(BJ)": 0.6, "rev-vdW-DF2": 0.7, "RPBE": 0.76}, "agreement": "The slab's 3 methods with dispersion agree on the sign, and span 0.29 eV, or 71% of r²SCAN+rVV10's value. RPBE, without dispersion, has the same sign as r²SCAN+rVV10.", "zero_point_term_to_add_eV": {"r²SCAN+rVV10": -0.02}}, {"quantity": "reaction energy to the lowest product found", "definition": "The same equation's energy, to the lowest product of a separate search over sites and conformers, which was built by rule and relaxed by DFT. No path to that product was calculated. This case's series take this value. Its route or site, before it relaxed: the group's P atom bridges to a Ge atom of the next dimer along the row, and what it loses takes that dimer's other atom. In it Ge15 is bonded to P146, Ge27, Ge16 and Ge31; Ge16 is bonded to H147, Ge28, Ge32 and Ge15; P146 is bonded to H148, Ge15 and Ge11; H147 is bonded to Ge16.", "eV": {"r²SCAN+rVV10": -0.03, "HSE06-D3(BJ)": 0.07, "rev-vdW-DF2": 0.09, "RPBE": 0.15}, "agreement": "The slab's 3 methods with dispersion lie on both sides of zero, and span 0.12 eV."}], "notes": ["Where two minima follow each other on the path, the saddle between them wasn't located. They can differ in conformation or in bonding.", "No rate is given, since the barrier or the vibrations that were calculated don't support one.", "HSE06-D3(BJ)'s values are less sure, since the program warned of the saddle (gap may close)."], "states": {"about": "All of these are r²SCAN+rVV10's, unless a key names another method. An atom's number is its place in the cell, and a bonded neighbour is any atom within about 1.3 times the sum of the covalent radii, which at a saddle can be a mere contact. Energies count from the surface before the step, with any arriving gas far away. An imaginary wavenumber is from DFT's curvature along a direction that the optimiser's model gave, so its size is a lower limit. Stiff vibrations are the harmonic ones above 1300 cm⁻¹, of the atoms around the reacting bonds alone. Bader's charges are left out where their basins were doubtful, and on a slab with covalent bonds between like atoms, where their signs can mislead. Löwdin's are on another scale, and are too positive by the electrons that their orbitals miss, as their mean shows. Atoms' moments are Hirshfeld's. A slab's gap and edges are those of the whole thin slab at its k-points, surface states and underside included, so they aren't the material's own. Those points omit Γ, so they can overstate even the slab's gap, and serve only to compare states. The dipole is the whole cell's, and is positive where its positive end is on top.", "in_order": [{"state": "the surface before the step", "is": "a minimum", "energy_eV": 0.0, "lengths_Å": {"H148–Ge7": 4.59, "P146–Ge15": 4.48, "P146–H148": 1.42}, "stiff_vibrations_per_cm": [2347, 2360], "bonded_neighbours_Å": {"Ge7": "Ge8 2.51, Ge19 2.51, Ge23 2.52", "Ge15": "Ge16 2.51, Ge31 2.51, Ge27 2.52", "P146": "H147 1.42, H148 1.42, Ge11 2.34", "H148": "P146 1.42"}, "loewdin_charges_e": {"Ge7": -0.09, "Ge15": -0.1, "P146": 0.01, "H148": 0.04, "mean of all atoms": 0.03}, "gap_eV": {"r²SCAN+rVV10": 0.8, "HSE06-D3(BJ)": 1.17}, "band_edges_from_the_vacuum_eV": {"r²SCAN+rVV10": {"highest_filled": -5.12, "lowest_empty": -4.32}, "HSE06-D3(BJ)": {"highest_filled": -5.24, "lowest_empty": -4.07}}, "dipole_e_Å": -0.12}, {"state": "the path's start", "is": "a minimum", "energy_eV": 0.12, "lengths_Å": {"H148–Ge7": 4.0, "P146–Ge15": 4.23, "P146–H148": 1.42}}, {"state": "the saddle", "is": "a saddle", "energy_eV": 1.45, "lengths_Å": {"H148–Ge7": 1.63, "P146–Ge15": 5.14, "P146–H148": 2.22}, "angles_deg": {"P146–H148–Ge7": 134, "H148–P146–Ge15": 142}, "imaginary_wavenumber_per_cm": 573, "stiff_vibrations_per_cm": [1429, 2323], "bonded_neighbours_Å": {"Ge7": "H148 1.63, Ge23 2.47, Ge19 2.50, Ge8 2.54", "Ge15": "Ge16 2.52, Ge31 2.54, Ge27 2.55", "P146": "H147 1.43, Ge11 2.27", "H148": "Ge7 1.63"}, "loewdin_charges_e": {"Ge7": 0.1, "Ge15": -0.07, "P146": 0.03, "H148": -0.03, "mean of all atoms": 0.03}, "moments_muB": {"cell": 0.0, "P146": -0.54}, "gap_eV": {"r²SCAN+rVV10": 0.14, "HSE06-D3(BJ)": 0.31}, "dipole_e_Å": -0.2}, {"state": "intermediate 1", "is": "a minimum", "energy_eV": 0.73, "lengths_Å": {"H148–Ge7": 1.54, "P146–Ge15": 4.31, "P146–H148": 4.03}}, {"state": "the path's end", "is": "a minimum", "energy_eV": 0.41, "lengths_Å": {"H148–Ge7": 1.54, "P146–Ge15": 2.45, "P146–H148": 5.95}, "stiff_vibrations_per_cm": [2054, 2320], "bonded_neighbours_Å": {"Ge7": "H148 1.54, Ge19 2.46, Ge23 2.46, Ge8 2.50", "Ge15": "Ge27 2.42, Ge16 2.51, Ge31 2.53, P146 2.45", "P146": "H147 1.43, Ge11 2.45, Ge15 2.45", "H148": "Ge7 1.54"}, "loewdin_charges_e": {"Ge7": 0.1, "Ge15": 0.1, "P146": -0.03, "H148": -0.01, "mean of all atoms": 0.03}, "moments_muB": {"cell": 0.0, "Ge8": 0.53, "Ge16": -0.52}, "gap_eV": {"r²SCAN+rVV10": 0.71, "HSE06-D3(BJ)": 1.04}, "dipole_e_Å": -0.12}]}, "structures": {"about": "Positions in Å of the reacting groups and the atoms that hold them, with the vacuum along +z. The slab is periodic in its plane, so two bonded atoms may be printed a cell apart. The minima and saddles are r²SCAN+rVV10's.", "the path's start": "Ge7 9.01 3.94 15.06; Ge8 11.37 3.92 15.83; Ge11 8.61 7.92 15.44; Ge15 8.42 11.79 15.86; Ge16 10.80 11.87 15.05; Ge19 7.94 1.95 14.18; Ge23 7.97 5.94 14.15; Ge27 8.00 9.94 14.20; Ge31 7.96 13.63 14.23; P146 7.84 8.00 17.64; H147 6.48 7.74 17.28; H148 8.11 6.62 17.89", "the saddle": "Ge7 8.82 4.10 15.45; Ge8 11.32 3.97 15.88; Ge11 8.63 7.80 15.50; Ge15 8.43 11.76 15.89; Ge16 10.80 11.88 15.06; Ge19 7.96 2.07 14.27; Ge23 8.02 5.92 13.97; Ge27 7.97 9.90 14.22; Ge31 7.97 13.62 14.22; P146 7.83 6.89 17.41; H147 6.49 6.87 16.90; H148 8.07 4.79 16.73", "the path's end": "Ge7 8.64 3.96 15.50; Ge8 11.15 3.93 15.49; Ge11 8.62 8.17 15.44; Ge15 8.65 11.46 15.44; Ge16 11.14 11.79 15.46; Ge19 7.96 1.99 14.19; Ge23 7.94 6.00 14.33; Ge27 8.08 9.82 13.76; Ge31 7.89 13.63 14.38; P146 8.01 9.82 17.15; H147 6.65 9.82 16.71; H148 8.07 3.87 16.93"}, "notes_on_the_results": {"doubts": ["A further relaxation, which began with an unpaired electron on each lone dangling bond, lowered the path's end by 0.04 eV in r²SCAN+rVV10, and the values use that form. The way to it wasn't calculated, and any other state with two such bonds may be too high by about as much.", "A lower electronic state turned up at intermediate 1, and was relaxed there. The path itself was followed in a higher one.", "The single point of the saddle, whose energy is the one used, lies 0.08 eV below the run that made its structure, so the two are probably in different electronic states."]}, "run_times": ["relaxations with the learned potential PET-MAD and D3(BJ) (148 atoms): 50 s on 8 vCPUs (Intel Xeon).", "r²SCAN+rVV10 relaxation in our DFT code, with the learned potential PET-MAD choosing the steps, 17 runs (148 to 150 atoms): 118 to 1,241 s each on 16 vCPUs (AMD EPYC, AMD EPYC 9755, Intel Xeon).", "r²SCAN+rVV10 single point in our DFT code, with a search for lower electronic states, 27 runs (148 atoms): 238 to 2,497 s each on 16 vCPUs (AMD EPYC, AMD EPYC 9755, Intel Xeon, Intel Xeon 6975P-C).", "search for the step's paths with the learned potential PET-MAD and D3(BJ) (148 atoms): 4,067 s on 16 vCPUs (AMD EPYC).", "r²SCAN+rVV10 search for saddles and their ends in our DFT code, with the learned potential PET-MAD choosing the steps, 4 runs (148 atoms): 2,156 to 35,609 s each on 16 vCPUs (AMD EPYC, Intel Xeon).", "rev-vdW-DF2 single point in our DFT code, with a search for lower electronic states, 2 runs (148 atoms): 172 to 194 s each on 16 vCPUs (AMD EPYC).", "RPBE single point in our DFT code, with a search for lower electronic states, 2 runs (148 atoms): 183 to 544 s each on 16 vCPUs (AMD EPYC, Intel Xeon).", "a run of our DFT code that needed more memory (148 atoms): 434 s on 16 vCPUs (AMD EPYC).", "HSE06-D3(BJ) single point in our DFT code, with a search for lower electronic states, 2 runs (148 atoms): 37 to 40 s each on one H100.", "rev-vdW-DF2 single points on 2 structures in our DFT code, with a search for lower electronic states, 2 runs (148 atoms): 1,137 to 1,715 s each on 16 vCPUs (Intel Xeon).", "RPBE single points on 2 structures in our DFT code, with a search for lower electronic states, 2 runs (148 atoms): 730 to 779 s each on 16 vCPUs (Intel Xeon).", "HSE06-D3(BJ) single points on 2 structures in our DFT code, with a search for lower electronic states (148 atoms): 3,472 s on 32 vCPUs (Intel Xeon).", "r²SCAN+rVV10 force constants by finite differences in our DFT code, 5 runs (148 atoms): 2,232 to 9,769 s each on 16 vCPUs (AMD EPYC, Intel Xeon).", "HSE06-D3(BJ) single points on 2 structures in our DFT code, with a search for lower electronic states (148 atoms): 85 s on one H100.", "search for the lowest product with the learned potential PET-MAD and D3(BJ) (148 atoms): 339 s on 16 vCPUs (AMD EPYC)."]}